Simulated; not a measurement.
{"formula": "Sc4Ni3Pt2", "space_group": "C2/m", "property": "Bader charges", "method": {"name": "r²SCAN, with Bader's analysis of the density", "program": "our DFT code", "known_error": "In our tests on over 100 crystals, our DFT code's and VASP's mean charges of an element differed by 0.01 e in the median, and by about 0.3 e at most, in perchlorates, where our DFT code's match a calculation with all the electrons."}, "notes": ["Sites are numbered by element in the order of the structure's list, and are given only where an element's atoms differ by 0.05 e or more.", "A Bader charge is not an oxidation state: in a salt it's usually smaller, and in an alloy it also counts how the atoms share the space.", "Our own script averages the atoms' charges, and gives any maximum of the density on a bond between two like atoms of a non-metal or metalloid to those atoms.", "Electrons between the atoms, as in an electride, count as an atom's unless the density has a maximum there.", "The values leave out spin–orbit coupling."], "structure": {"cell": {"a": 8.192, "b": 4.748, "c": 8.418, "beta": 116.8}, "sites": [["Sc", "4i", 0.1716, 0, 0.3523], ["Sc", "4i", 0.3935, 0, 0.1314], ["Ni", "2a", 0, 0, 0], ["Ni", "4h", 0, 0.2568, 0.5], ["Pt", "4i", 0.2395, 0, 0.7743]], "relaxed_in": "r²SCAN", "starting_structure": "a calculated one from the Alexandria database"}, "values": {"mean_charges_e": {"Sc": 1.58, "Ni": -0.82, "Pt": -1.92}, "charges_of_unlike_sites_e": {"Sc1": 1.52, "Sc2": 1.63, "Ni1": -0.95, "Ni2": -0.76}, "mean_basin_volumes_Å3": {"Sc": 10.7, "Ni": 16.8, "Pt": 26.6}}, "ground_state": {"method": "r²SCAN", "program": "our DFT code", "energy_above_hull_meV_per_atom": 77, "magnetic_order": "none"}, "run_times": {"this_property": ["Our DFT code, r²SCAN single point with Bader charges (9 atoms, 605 k-points): 26 s on 16 vCPUs (Intel Xeon)."]}}